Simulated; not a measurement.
{"formula": "Mn3Ge", "space_group": "Pmmn", "property": "relaxed structure and formation energy", "method": {"name": "r²SCAN", "program": "dft", "known_error": "On magnetic metals in our tests, it missed measured formation enthalpies by 0.08 eV per atom and volumes by 2% on average. Its competing phases and elements may have used one too. Put on one zero, their energies agreed within 0.13 meV per atom in nine of ten, but about one magnetic run in fifty ended in another state."}, "notes": ["A learned potential took the relaxation's first steps, and DFT finished it. No distortion of lower symmetry was looked for, except any that an order of spins or orbitals brings, so the crystal may be unstable against one.", "The hull is built from a list of measured and predicted phases of these elements, in the same method. Most of those were relaxed by a learned potential and then loosely by DFT, which in a few left the potential's cell as it was.", "In our tests the cohesive energies of 22 transition metals missed by 0.4 eV per atom on average, and a compound carries its elements' errors in proportion.", "The states at the Fermi level are averaged over about 0.1 eV.", "A label such as Mn1 counts that element's sites, in the structure's order.", "The formation energy is relative to antiferromagnetic δ-Mn (lower in r²SCAN than its usual form) and diamond Ge.", "r²SCAN can give a metal moments that are too large, or that the real one lacks, and can choose the wrong order.", "r²SCAN's large moments on Mn made several metals' volumes over 5% too large in our tests."], "caution": "Some of these results are doubtful; see the notes after them.", "values": {"formation_energy_eV_per_atom": -0.13, "energy_above_hull_meV_per_atom": 24, "cohesive_energy_eV_per_atom": 3.52, "band_gap_eV": 0.0, "states_at_fermi_level_per_eV_per_atom": 0.54, "unenhanced_sommerfeld_coefficient_mJ_per_K2_per_mol_of_atoms": 1.27, "density_g_per_cm3": 7.23, "volume_Å3_per_atom": 13.64, "magnetic_order": "ferrimagnetic", "kind_of_order_is_decided_in_this_method": true, "net_moment_μB_per_formula_unit": 2.62, "dimensions_of_bonding": 3, "is_polar": false, "nearest_neighbours_Å": {"Mn–Ge": 2.63, "Mn–Mn": 2.64}, "neighbours": {"Mn1": "8 Mn (2 at 2.65 and 6 at 2.68 Å) and 4 Ge (2 at 2.66 and 2 at 2.78 Å) [anticuboctahedron]", "Mn2": "4 Ge (1 at 2.63, 2 at 2.67 and 1 at 2.69 Å) and 8 Mn at 2.64 to 2.77 Å [anticuboctahedron]", "Ge": "12 Mn at 2.63 to 2.78 Å [anticuboctahedron]"}, "shortest_distances_of_other_pairs_Å": {"Ge–Ge": 3.87}, "lowest_mixture_of_other_formulas": [{"formula": "Mn5Ge2", "space_group": "Ibam", "share_of_atoms": 0.583, "formation_energy_eV_per_atom": -0.169, "structure_is_from": "the Materials Project"}, {"formula": "Mn4Ge", "space_group": "I4/m", "share_of_atoms": 0.417, "formation_energy_eV_per_atom": -0.132, "structure_is_from": "our own calculations"}], "energy_above_that_mixture_meV_per_atom": 24}, "measured": ["Measured on Mn3Ge (phase not stated): Sommerfeld coefficient 5.62 mJ/(K²·mol of atoms) (single crystal, fit over 2-15 K, low-temperature specific heat).", "Measured on Mn3Ge (phase not stated): band gap 0 eV (a metal, no gap).", "Measured on Mn3Ge (D0_22, I4/mmm): saturation moment per atom 0.23 μB (298 K, composition Mn3.4Ge)."], "structure": {"origin_choice": 2, "cell": {"a": 4.453, "b": 5.31, "c": 4.614}, "sites": [["Mn", "2a", 0.25, 0.25, 0.174], ["Mn", "4e", 0.25, 0.5011, 0.6777], ["Ge", "2b", 0.25, 0.75, 0.186]], "relaxed_in": "r²SCAN", "before_relaxation": {"source": "a guess, made by putting other elements into a known structure and scaling its cell", "space_group": "Pmmn", "origin_choice": 2, "cell": {"a": 4.334, "b": 5.414, "c": 4.613}, "sites": [["Mn", "2a", 0.25, 0.25, 0.1957], ["Mn", "4e", 0.25, 0.5019, 0.669], ["Ge", "2b", 0.25, 0.75, 0.1703]]}}, "notes_on_the_results": {"notes": ["Another structure of this formula, one from our own calculations in space group I4/mmm, lies 17 meV per atom below the crystal. That structure has a formation energy of −0.146 eV per atom and 13.8 Å³ per atom, and is listed with 4 atoms in its primitive cell. On its own mesh of k-points, that structure's gap is zero in r²SCAN.", "Another structure of this formula, one from the Materials Project in space group Pm-3m, lies 2 meV per atom below the crystal, which counts as a tie, and has nearly the same volume."]}, "run_times": {"relaxation_and_ground_state": ["The learned potential PET-OMat, first guess at the structure, which DFT may not use (8 atoms): 10 s on 4 vCPUs (AMD EPYC).", "r²SCAN single point, 16 runs (8 atoms, spin-polarised): from 11 s (96 k-points) to 43 s (420 k-points, light settings) on 4 vCPUs (AMD EPYC), summing to 6.2 min.", "r²SCAN single point, 25 runs (spin-polarised): from 8 s (16 atoms, 192 k-points, light settings) to 17 s (16 atoms, 210 k-points, light settings) on 16 vCPUs (AMD EPYC), summing to 5.0 min.", "r²SCAN relaxation, 7 runs (spin-polarised): from 13 s (8 atoms, 300 k-points, 7 steps) to 38 s (16 atoms, 180 k-points, 11 steps) on 16 vCPUs (AMD EPYC), summing to 2.3 min.", "r²SCAN single point with band energies (8 atoms, 784 k-points, bands at 325 k-points, spin-polarised): 18 s on 16 vCPUs (AMD EPYC).", "Together these used 2.5 vCPU-hours."]}}